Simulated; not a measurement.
{"formula": "Ba2ThF8", "space_group": "I4/mmm", "property": "Bader charges", "method": {"name": "r²SCAN, with Bader's analysis of the density", "program": "our DFT code", "known_error": "In our tests on over 100 crystals, our DFT code's and VASP's mean charges of an element differed by 0.01 e in the median, and by about 0.3 e at most, in perchlorates, where our DFT code's match a calculation with all the electrons."}, "notes": ["A Bader charge is not an oxidation state: in a salt it's usually smaller, and in an alloy it also counts how the atoms share the space.", "Our own script averages the atoms' charges, and gives any maximum of the density on a bond between two like atoms of a non-metal or metalloid to those atoms.", "The values leave out spin–orbit coupling.", "The remaining notes are on the crystal's structure and ground state.", "The gap of a halide in r²SCAN is typically 25 to 35% too narrow, by our tests."], "values": {"mean_charges_e": {"Ba": 1.75, "Th": 3.01, "F": -0.81}, "mean_basin_volumes_Å3": {"Ba": 24.9, "Th": 17.3, "F": 16.4}}, "structure": {"cell": {"a": 6.309, "c": 11.361}, "sites": [["Ba", "4d", 0, 0.5, 0.25], ["Th", "2a", 0, 0, 0], ["F", "16m", 0.2109, 0.2109, 0.1224]], "relaxed_in": "r²SCAN", "starting_structure": "a calculated one, made by putting other elements into a structure from the Materials Project or the Crystallography Open Database and relaxing it with the learned potential PET-OMat"}, "ground_state": {"method": "r²SCAN", "program": "our DFT code", "energy_above_hull_meV_per_atom": 44, "magnetic_order": "none"}, "notes_on_the_results": {"notes": ["The basins leave out 12% of the cell, where the density is under 0.001 electrons per bohr³."]}, "run_times": {"this_property": ["Our DFT code, r²SCAN single point with Bader charges (11 atoms, 200 k-points): 15 s on 4 vCPUs (Intel Xeon)."]}}